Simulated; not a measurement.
{"formula": "TbS2", "space_group": "P4/nmm", "property": "Seebeck coefficient against doping and temperature", "of": {"carriers": "holes"}, "method": {"name": "Boltzmann equation at a constant relaxation time, on r²SCAN's bands with spin–orbit coupling", "program": "VASP 6.6.1 and BoltzTraP2 26.3.1", "known_error": "In our tests on six undoped semimetals at 300 K, it had the wrong sign in four, and missed the measured coefficients by 9 to 177 μV/K. In later tests with our DFT code on ScAs and WSi₂, whose bands overlap by over 1 eV, it had the right signs, and missed their small coefficients by up to 7 μV/K. Our only test on a doped crystal whose bands overlap by over 0.1 eV in r²SCAN was Cu₃SbSe₄, which is really a semiconductor, and there it missed measured coefficients by up to 340 μV/K."}, "notes": ["The bands are VASP's, with its own PAW files, since our DFT code can't give spin–orbit coupling with the PAW files that we made to hold 4f in the core. So their gap without the coupling can differ from the ground state's.", "Each mass is that of one parabolic band with as many holes and the same conductivity or Seebeck coefficient. Those are of the holes alone, and count the undoped crystal's own among them. The Seebeck mass is null where no such band was found.", "While one sign of carrier conducts, the coefficient depends on how the relaxation time changes with energy, and not on its length. The second set of values has scattering in proportion to the density of states, which in doped crystals missed measurements by more, nearly always falling short, and sometimes had the wrong sign. Among undoped semimetals it had the measured sign in CoSi, NbP, NbAs, TaAs and ScAs, but on r²SCAN's bands not in Fe₂VAl.", "Doping only moves the Fermi level in the static crystal's bands, which is crude at 10²¹ per cm³. Phonon drag and polarons are left out, and whether the crystal can be so doped or so heated isn't calculated.", "The remaining notes are on the crystal's structure and ground state.", "A real form can lie above another if it is made at high pressure or temperature. DFT can also misrank two forms, as r²SCAN puts rutile above anatase, and hcp Co above bcc.", "Tb is calculated as trivalent, with its 4f electrons held in the core, so their moment and levels are left out. Its PAW file is pslibrary's, regenerated with an added f projector that was set by agreement with VASP."], "caution": "Some of these results are doubtful; see the notes after them.", "structure": {"origin_choice": 2, "cell": {"a": 3.872, "c": 7.958}, "sites": [["Tb", "2c", 0.25, 0.25, 0.2734], ["S", "2a", 0.75, 0.25, 0], ["S", "2c", 0.25, 0.25, 0.6323]], "relaxed_in": "r²SCAN", "starting_structure": "a calculated one from the Materials Project"}, "values": {"seebeck_coefficient_microvolt_per_K": null}, "ground_state": {"method": "r²SCAN", "program": "our DFT code", "energy_above_hull_meV_per_atom": 73, "magnetic_order_without_4f_moments": "none"}, "notes_on_the_results": {"notes": ["The interpolation misses further points by about 15 meV, which is more than our check allows. So the figures are only a guide, and aren't counted as this crystal's values.", "The undoped crystal's own electrons and holes change the coefficient by 10 μV/K or more up to 10²⁰ per cm³ at 300 K, up to 10²¹ at 600 K and up to 10²¹ at 900 K, and the second set's often at heavier doping and lower temperature too. Those values hang on the overlap, and on giving electrons and holes the same relaxation time. r²SCAN can close a real gap.", "The bands have an overlap of 4.51 eV, against an overlap of 4.51 eV without spin–orbit coupling. A narrow gap or an overlap can change much with the method, and these results with it. The 4f electrons of Tb are held in the core. That leaves out their moments, which would scatter the carriers, and their levels, which may lie in the gap and trap them.", "Within 0.3 eV of their top, the valence bands have maxima at a point near k = (0.5, 0.5, 0.42) (2 valleys) and at a point near k = (0.5, 0.5, 0.08) (2 valleys). Here k is in the reciprocal axes of the conventional cell. Valleys with a barrier of under 15 meV between them count as one.", "BoltzTraP2 interpolated the bands from 732 k-points that symmetry leaves distinct, and misses further points in and around the overlap by about 15 meV.", "If the real crystal has a gap, even HSE06 may leave it too narrow or closed, since the structure was relaxed without one, which can move the bonds that set it.", "The undoped values hang on the overlap, and the coefficient above all on the assumption that electrons and holes have the same relaxation time.", "The values without an axis are for grains of all orientations side by side. It can conduct under 5% as well along c as it does at best, so the coefficient there is of little use, and a few carriers of the other sign can set it.", "The highest power factor is sought among the dopings of 10¹⁷ to 10²¹ per cm³ that give the coefficient the carriers' own sign, and leave the Fermi level within 0.5 eV of the overlap. At 300, 600 and 900 K it is still rising at one of those limits. At 300, 600 and 900 K its coefficient is under 100 μV/K in size, so the carriers' own conduction of heat would leave a poor thermoelectric.", "The remaining notes are on the crystal's structure and ground state.", "The crystal lies 73 meV per atom above another structure of this formula, one from the Materials Project in space group P2_1/c."]}, "run_times": {"this_property": ["VASP, r²SCAN single point, 2 runs (6 atoms): 31 s (75 k-points, light settings) and 1.8 min (384 k-points) on 4 vCPUs (AMD EPYC).", "VASP, r²SCAN single point with band energies (6 atoms, 384 k-points, bands at 121 k-points): 4.3 min on 4 vCPUs (AMD EPYC).", "VASP, r²SCAN+SOC single point with band energies, 4 runs (6 atoms, 432 k-points): from 4.6 min (bands at 40 k-points) to 17 min (bands at 208 k-points) on 16 vCPUs, summing to 45 min.", "BoltzTraP2, band interpolation and Boltzmann transport (6 atoms, 15 bands, 732 irreducible k-points): 25 s on 4 vCPUs (AMD EPYC).", "BoltzTraP2, band interpolation and search for valleys (6 atoms, 15 bands, 732 irreducible k-points): 17 s on 4 vCPUs (AMD EPYC).", "Together these used 13 vCPU-hours."]}}